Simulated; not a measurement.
{"formula": "CeVO4", "space_group": "I4_1/amd", "property": "relaxed structure and ground state", "method": {"name": "PBE", "program": "dft", "in_general": "The crystal is relaxed with density functional theory in a plane-wave PAW code, using PBE, a GGA functional, with spin. DFT starts from a learned potential's guess (PET-MAD or PET-OMat) where that lies near the starting structure, and from the starting structure too where the guess goes far. A few collinear magnetic orders are tried wherever a moment survives, and the relaxation keeps the starting symmetry unless such an order lowers it. All this is at 0 K, for perfectly ordered crystals, without zero-point energy, spin–orbit coupling, a Hubbard U or long-range dispersion forces.", "caveats": ["The ground state's runs didn't search the filling of the open d or f shell, so a state of lower energy, perhaps with a gap, may have been missed."]}, "notes": ["Ce's 4f electrons are in the valence. Functionals often place such levels poorly, and we haven't tested PBE on them."], "caution": "Some of these results are doubtful; see the notes after them.", "values": {"volume_Å3_per_atom": 14.68, "density_g_per_cm3": 4.81, "formation_energy_eV_per_atom": -2.984, "band_gap_eV": 0.0, "magnetic_order": "ferromagnetic", "net_spin_moment_μB_per_formula_unit": 1.0, "largest_atomic_spin_moment_μB": 0.74}, "structure": {"origin_choice": 2, "cell": {"a": 7.379, "c": 6.47}, "sites": [["Ce", "4a", 0, 0.75, 0.125], ["V", "4b", 0, 0.25, 0.375], ["O", "16h", 0, 0.0691, 0.204]], "relaxed_in": "PBE", "starting_structure": "a measured one from the Crystallography Open Database", "before_relaxation": {"space_group": "I4_1/amd", "origin_choice": 2, "cell": {"a": 7.383, "c": 6.485}, "sites": [["Ce", "4a", 0, 0.75, 0.125], ["V", "4b", 0, 0.25, 0.375], ["O", "16h", 0, 0.0717, 0.2066]]}}, "measured": ["Measured at an unlisted temperature: a = 7.383 Å and c = 6.485 Å (Zeitschrift für Naturforschung B 45, 598, 1990; COD 7223689). The relaxed volume is 0.3% smaller. In the measured cell, the relaxed fractional coordinates put every atom within 0.03 Å of its measured place."], "notes_on_the_results": {"notes": ["Relaxed CeVO₄: space group I4_1/amd, 12 atoms in the primitive cell, 14.68 Å³ per atom, 4.81 g/cm³", "Neighbours: Ce has 8 O (4 at 2.41 and 4 at 2.51 Å) [distorted CeO₈ triangular dodecahedron]. V has 4 O at 1.73 Å [VO₄ tetrahedron, angles 101 to 114°]. O has 1 V at 1.73 Å and 2 Ce at 2.41 and 2.51 Å. The shortest Ce–V distance is 3.23 Å.", "Formation energy: −2.984 eV per atom, from fcc Ce (space group Fm-3m), bcc V (space group Im-3m) and O₂ molecules.", "Magnetism: ferromagnetic, with a net moment of 1.00 μB per formula unit (μ₀M = 0.132 T). The moments within atomic spheres, whose radii are about 0.4 of each atom's shortest bond and so grow with it, are Ce 0.74, V 0.16 μB.", "This is the lowest state found from 17 collinear starts. On the structure relaxed from parallel spins, rougher runs with fewer k-points give the states these energies in meV per Ce, by the share of Ce–Ce pairs that are opposed: parallel, 0; 1/4 at 4.03 Å and half at 6.14 Å (no moment on V), +21; half at 4.03 Å and half at 6.14 Å (0.1 μB on V), +24; half at 4.03 Å and all at 6.14 Å (0.1 μB on V), +29. With each relaxed and with the full k-points, the best other state lies 19.0 meV per Ce higher. The list leaves out further states, from +32 up.", "The V ions lie on a symmetry axis with their d level partly filled. Uniform strains that split it led to no clearly lower state, but no run started from a Jahn–Teller distortion that alternates from ion to ion. So PBE could have missed a gap that needs such a distortion, or an order of the orbitals or charges.", "Band gap (PBE): none, so it is a metal. The density of states at the Fermi level, averaged over about 0.1 eV, is 0.95 per eV per atom. Its spin polarisation is 100%, in favour of the majority spin. It is a half-metal: the minority spin has a gap of 3.21 eV, with the Fermi level 3.10 eV above the gap's lower edge."]}, "run_times": {"this_calculation": ["PBE single point, 20 runs: from 2 s (12 atoms, 5×5×5 k-mesh, light settings) to 77 s (12 atoms, 8×8×8 k-mesh, spin-polarised) on 4 vCPUs (AMD EPYC), summing to 9.7 min.", "PBE single point, 5 runs (24 atoms, spin-polarised): from 20 s (64 k-points, light settings) to 1.8 min (256 k-points) on 16 vCPUs, summing to 3.8 min.", "PBE relaxation, 4 runs (spin-polarised): from 17 s (12 atoms, 6×6×6 k-mesh, 6 steps) to 99 s (24 atoms, 108 k-points, 5 steps) on 16 vCPUs (AMD EPYC), summing to 3.4 min.", "PBE single point with band energies (12 atoms, 8×8×8 k-mesh, bands at 146 k-points, spin-polarised): 14 s on 16 vCPUs (AMD EPYC).", "PBE single point with band energies (12 atoms, 8×8×8 k-mesh, bands at 27 k-points, spin-polarised): 35 s on 4 vCPUs (AMD EPYC).", "Together these used 2.7 vCPU-hours."]}}